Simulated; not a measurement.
{"series": "On the (100) face of a rock-salt oxide, a metal atom takes 1 HCOO", "what_changes": "the compound", "about": "These values are gathered from the members' own records, and the series may have further members that aren't given here. A pair of members is compared in the methods that have both. The methods disagree on it if two put it in opposite orders, each by more than any stated margin, and it's otherwise too close to tell if one is within that margin. Signs are counted likewise. A percentage is null where the mean size is within the margin. Agreement between methods doesn't show that they're right.", "quantities": [{"quantity": "the energy to take up the last ligand from its acid, in eV", "methods_and_checks": ["A model of a step in thermal atomic layer etching. Materials and reagents are varied systematically, so this pair needn't be a known or workable etch. Each value is the energy of its equation's right side less the left, so a large positive one is a very unfavourable step. What isn't in square brackets is a gas. Each gas is the one written molecule, though some would condense or form dimers, as those of Al and Ga do strongly. Plane-wave PAW DFT, with no zero-point terms. Learned potentials proposed the structures, r²SCAN+rVV10 converged them, and any other method is a single point on those. RPBE has no dispersion term, so can put a state that dispersion binds, as it does a large adsorbed molecule, far too high. This sort missed our check against whether acetylacetone etches oxide powders continuously, a little or not at all, which tests only an order. Over 9 cases, the energy of an atom's whole removal from one flat face in r²SCAN+rVV10 put 7 of 20 like pairs (35%) in the measured order, where the mark was 75% and chance gives 50%. So these energies alone don't tell which oxides an acid etches. No other acid was tested. Split afterwards, 4 of 6 pairs of one valence were right, but only 3 of the other 14. The likely reason is that these energies lack the entropy of the gas that is used up, and so favour a metal that takes more ligands. With two or more ligands on the atom, one search alone can miss a far lower form. "], "members": [{"member": "CaO", "note": "[surface] + HCOOH → [Ca with 1 HCOO, 1 H].", "r²SCAN+rVV10": -2.32, "HSE06-D3(BJ)": -2.38, "rev-vdW-DF2": -2.07, "RPBE": -1.61, "ωB97M-V": -2.3}, {"member": "CoO", "note": "[surface] + HCOOH → [Co with 1 HCOO, 1 H]. HSE06-D3(BJ) and rev-vdW-DF2 are less sure here.", "r²SCAN+rVV10": -1.59, "HSE06-D3(BJ)": -1.48, "rev-vdW-DF2": -1.39, "RPBE": -0.55}, {"member": "MgO", "note": "[surface] + HCOOH → [Mg with 1 HCOO, 1 H].", "r²SCAN+rVV10": -1.65, "HSE06-D3(BJ)": -1.66, "rev-vdW-DF2": -1.38, "RPBE": -0.78, "ωB97M-V": -1.59}, {"member": "NiO", "note": "[surface] + HCOOH → [Ni with 1 HCOO, 1 H]. HSE06-D3(BJ) is less sure here.", "r²SCAN+rVV10": -1.51, "HSE06-D3(BJ)": -1.36, "rev-vdW-DF2": -1.3, "RPBE": -0.56, "ωB97M-V": -1.4}], "agreement": {"margin": 0.03, "all methods but RPBE": {"on_each_member's_sign": {"agree": 4, "disagree": 0}, "on_each_pair's_order": {"agree": 5, "disagree": 0, "too_close_to_tell": 1}}, "all methods": {"on_each_member's_sign": {"agree": 4, "disagree": 0}, "on_each_pair's_order": {"agree": 4, "disagree": 0, "too_close_to_tell": 2}}, "HSE06-D3(BJ) against r²SCAN+rVV10": {"on_each_member's_sign": {"agree": 4, "disagree": 0}, "on_each_pair's_order": {"agree": 6, "disagree": 0}, "mean_difference": 0.0475, "mean_absolute_difference_as_percent_of_the_mean_size": 4.7, "mean_absolute_difference_in_changes_between_members_as_percent_of_their_mean_size": 30.1}, "rev-vdW-DF2 against r²SCAN+rVV10": {"on_each_member's_sign": {"agree": 4, "disagree": 0}, "on_each_pair's_order": {"agree": 5, "disagree": 0, "too_close_to_tell": 1}, "mean_difference": 0.233, "mean_absolute_difference_as_percent_of_the_mean_size": 13.2, "mean_absolute_difference_in_changes_between_members_as_percent_of_their_mean_size": 10.0}, "ωB97M-V against r²SCAN+rVV10": {"on_each_member's_sign": {"agree": 3, "disagree": 0}, "on_each_pair's_order": {"agree": 3, "disagree": 0}, "mean_difference": 0.0633, "mean_absolute_difference_as_percent_of_the_mean_size": 3.5, "mean_absolute_difference_in_changes_between_members_as_percent_of_their_mean_size": 11.1}, "RPBE against r²SCAN+rVV10": {"on_each_member's_sign": {"agree": 4, "disagree": 0}, "on_each_pair's_order": {"agree": 5, "disagree": 0, "too_close_to_tell": 1}, "mean_difference": 0.892, "mean_absolute_difference_as_percent_of_the_mean_size": 50.5, "mean_absolute_difference_in_changes_between_members_as_percent_of_their_mean_size": 43.0}}}]}